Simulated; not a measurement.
{"formula": "Pd4Pt", "space_group": "I4/m", "property": "magnetic ground state among collinear orders", "method": {"name": "r²SCAN", "program": "dft", "known_error": "On metals with no moment on V to Ni or in an f shell in our tests, it told rightly whether a magnet has a net moment or is an antiferromagnet in 4 of 7, gave moments to 7 of 18 that have no magnetic order, and made weak magnets' moments several times too large. Its competing phases and elements may have used any of our builds. Put on one zero, their energies agreed within 0.13 meV per atom in nine of ten, but about one magnetic run in fifty ended in another state."}, "notes": ["The moments are spins alone, and a site's is that within a sphere whose radius is about 0.4 of its atom's shortest bond.", "The values with spin–orbit coupling rest on a further run, with no atom moved and the spins started along c. All the others leave it out.", "The magnetic orders were compared without spin–orbit coupling, which is strong on Pt, and can change which is lowest.", "r²SCAN can give a metal moments that are too large, or that the real one lacks, and can choose the wrong order."], "caution": "Some of these results are doubtful; see the notes after them.", "values": {"magnetic_order": "ferromagnetic", "kind_of_order_is_decided_in_this_method": true, "net_moment_μB_per_formula_unit": 2.19, "magnetisation_T": 0.34, "site_moments_μB": {"Pd": 0.43, "Pt": 0.58}, "spin_polarisation_at_fermi_level_percent": -60, "with_spin_orbit": {"sizes_of_spin_moments_μB": {"Pd": 0.32, "Pt": 0.43}, "net_spin_moment_μB_per_formula_unit": 1.62}, "without_it_on_the_same_k_points": {"sizes_of_spin_moments_μB": {"Pd": 0.42, "Pt": 0.58}, "net_spin_moment_μB_per_formula_unit": 2.18}, "list_of_orders": [{"order": "parallel spins", "energy_meV_per_magnetic_atom": 0}, {"order": "no moments", "energy_meV_per_magnetic_atom": 10.6}]}, "structure": {"cell": {"a": 6.19, "c": 3.92}, "sites": [["Pd", "8h", 0.2009, 0.3997, 0], ["Pt", "2a", 0, 0, 0]], "relaxed_in": "r²SCAN", "starting_structure": "a calculated one from the Alexandria database"}, "ground_state": {"method": "r²SCAN", "program": "dft", "energy_above_hull_meV_per_atom": 4}, "notes_on_the_results": {"notes": ["By their coarse meshes of k-points, the list's energies can be several meV off.", "The polarisation is averaged over about 0.1 eV, and is negative since it favours the minority spin.", "Learned potentials relaxed some other structures of this formula and put them higher, and DFT didn't calculate them, so one may still be lower.", "This is the lowest state found from 11 collinear starts. The list's distances and energies, per Pd or Pt atom, are from rougher runs with fewer k-points, on the structure relaxed from parallel spins. With the two compared states relaxed and with the full k-points, the best other state lies 9.1 meV per Pd or Pt atom higher.", "Spin–orbit coupling takes the ground state's density of states at the Fermi level from 1.29 to 1.59 per eV per atom. So large a change may come from a sharp peak, and is then unreliable."]}}